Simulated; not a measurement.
{"formula": "Co3TeO8", "space_group": "C2/m", "property": "orbital make-up of the electronic states", "method": {"name": "r²SCAN+U+rVV10 (U = 2.3 eV on Co), with Löwdin's projections of the states", "program": "our DFT code", "known_error": "In our tests on eleven compounds of Cr to Ni, VASP's U, which acts on other orbitals than our DFT code's, gave the d states 1 to 9 points more of the valence edge, in one made the lowest empty state another band's, and moved the d states' centre up by up to 0.4 eV and the anion's p down by up to 0.6 in the five where those were compared, while another choice of orbitals often changes a share by 10 to 60% of itself."}, "notes": ["Our DFT code projects the states on free atoms' orbitals, made orthogonal by Löwdin's method, and our own script averages over energy, so counts and shares are approximate.", "A shell's centre is the mean energy of the middle 80% of its filled states, over all its element's atoms, and its marks are the means around their 10% and 90% points. Its count includes its share of the bonds, so a formally empty shell has one too.", "What a shell has below the lowest energy that is counted, as in the 2s bands of N, O and F, is left out, so its count can be short.", "Energies are from the valence-band top, and states are counted down to −12 eV, or −17 for Te 5s. A shell may have gaps between its marks, so its centre is a mean and needn't be a level. Weight in a distant band can pull a mark far out, and the centre too.", "The U lowers the filled states of the shell that it acts on and raises the empty ones, so these figures depend on its size.", "The shares of the highest filled and the lowest empty state are means over any states that are degenerate with them. Those within 0.3 eV can differ, since a flatter band nearby can outweigh that state.", "The rest of the states lies in shells that aren't named, such as most elements' outer s, or in no orbital, as between the atoms. Most metals' empty p shells aren't projected on, so their neighbours' counts and shares take in part of that weight.", "These states are calculated without spin–orbit coupling, which would split Te 5p.", "The remaining notes are on the crystal's structure and ground state.", "In our tests on oxides, the gap in r²SCAN with a U missed measured ones by 0.5 eV on average, and was about as often too wide as too narrow.", "r²SCAN+U+rVV10 can choose the wrong magnetic order, or give one to a crystal that really has none."], "caution": "The crystal's structure or ground state is in some doubt; see the notes after the results.", "values": {"filled_shells": {"Co 3d": {"electrons_per_atom": 7.1, "centre_eV": -2.71, "lower_mark_eV": -5.7, "upper_mark_eV": -0.8}, "Te 5s": {"electrons_per_atom": 0.8, "centre_eV": -10.07, "lower_mark_eV": -10.6, "upper_mark_eV": -5.5}, "Te 5p": {"electrons_per_atom": 1.2, "centre_eV": -6.31, "lower_mark_eV": -7.1, "upper_mark_eV": -3.0}, "O 2p": {"electrons_per_atom": 4.9, "centre_eV": -3.54, "lower_mark_eV": -6.4, "upper_mark_eV": -1.1}}, "shares_within_0.3_eV_of_the_valence_band_top_percent": {"O 2p": 55, "Co 3d": 43, "the rest": 2}, "shares_within_0.3_eV_of_the_conduction_band_bottom_percent": {"Co 3d": 67, "O 2p": 30, "Te 5p": 1, "the rest": 2}, "shares_of_the_highest_filled_state_percent": {"O 2p": 51, "Co 3d": 47, "the rest": 2}, "shares_of_the_lowest_empty_state_percent": {"Co 3d": 64, "O 2p": 31, "Te 5p": 2, "the rest": 4}}, "structure": {"cell": {"a": 9.924, "b": 5.778, "c": 5.553, "beta": 127.29}, "sites": [["Co", "2a", 0, 0, 0], ["Co", "4e", 0.25, 0.25, 0], ["Te", "2b", 0, 0.5, 0], ["O", "4i", 0.2303, 0, 0.199], ["O", "4i", 0.2575, 0, 0.7799], ["O", "8j", 0.0085, 0.2459, 0.7781]], "relaxed_in": "r²SCAN+U+rVV10 (U = 2.3 eV on Co)", "starting_structure": "a calculated one from the Materials Project"}, "ground_state": {"method": "r²SCAN+U+rVV10", "program": "our DFT code", "energy_above_hull_meV_per_atom": 141, "magnetic_order": "antiferromagnetic"}, "notes_on_the_results": {"notes": ["The remaining notes are on the crystal's structure and ground state.", "The crystal's structure is within 0.1 Å of space group R-3m.", "Another structure of this formula, one from the Materials Project in space group P6_3mc, lies 45 meV per atom below the crystal.", "The electrons with a U may settle in several states, and this is the lowest that a search found in this cell."]}, "run_times": {"this_property": ["Our DFT code, r²SCAN+U+rVV10 single point with density of states (24 atoms, 75 k-points, 847-point k-mesh for the density of states, spin-polarised): 3.0 min on 16 vCPUs (Intel Xeon)."]}}